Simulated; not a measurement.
{"formula": "Dy2VO5", "space_group": "P2_1/c", "property": "relaxed structure and formation energy", "method": {"name": "r²SCAN+U (U = 1 eV on V)", "program": "our DFT code", "known_error": "On oxides and halides with a U in our tests, it missed measured formation enthalpies by 0.03 eV per atom and volumes by 1% on average. Its competing phases and elements may have used any of our builds. Put on one zero, their energies agreed within 0.13 meV per atom in nine of ten, but about one magnetic run in fifty ended in another state."}, "notes": ["The hull is built from a list of measured and predicted phases of these elements, in the same method. Most of those were relaxed by a learned potential and then loosely by DFT, which in a few left the potential's cell as it was.", "The energies of the metals with a U, and of O₂, F₂ and Cl₂, each have a shift that is fitted to measured formation enthalpies.", "A label such as Dy1 counts that element's sites, in the structure's order.", "The formation energy is relative to hcp Dy (taken without spin, though weak 5d moments would lower that metal by about 20 meV per atom in r²SCAN with 4f frozen), V's fitted energy and O₂'s fitted energy.", "Our list of phases has no other structure of this formula, so none was compared.", "Dy is calculated as trivalent, with its 4f electrons held in the core, so their moment and levels are left out. Its PAW file is pslibrary's, regenerated with an added f projector that was set by agreement with VASP.", "Holding 4f in the core leaves false steps in formation energy from one lanthanide to the next. In our tests against measurement, and relative to La₂O₃, the sesquioxides in plain r²SCAN are bound too weakly by 0.4 eV for each Pr, 0.25 for Nd and 0.1 for Sm, and too strongly by up to 0.1 for Tb to Er and 0.2 for Tm. Gd's and Lu's, with 4f in the valence, are 0.15 and 0.2 too weak on that scale. The steps are smaller in alloys. The energy above the hull mostly cancels these steps. A frozen 4f shell overstates the lanthanides' contraction. In our r²SCAN tests against measured cells, insulators' volumes were typically 2% too large with Pr or Nd and 1 to 2% too small with Dy to Tm, against 0.5% too large with Y, La or Lu.", "In our tests on six oxides and oxyhalides of Ti or V with one d electron, the gap in r²SCAN with a U was 0.1 to 0.7 eV too narrow in three, but about 0.8 too wide in the three whose measured gaps are only 0.1 to 0.2 eV.", "r²SCAN+U can choose the wrong magnetic order, or give one to a crystal that really has none.", "A U can give moments to a compound with one d electron that really has none, as it does the metal SrVO₃, and VO₂, whose ions really pair."], "caution": "Some of these results are doubtful; see the notes after them.", "structure": {"cell": {"a": 9.171, "b": 7.018, "c": 6.703, "beta": 95.24}, "sites": [["Dy", "4e", 0.0287, 0.1184, 0.2325], ["Dy", "4e", 0.3484, 0.1476, -0.0413], ["V", "4e", 0.3075, 0.6023, -0.0386], ["O", "4e", 0.1095, 0.6421, 0.9567], ["O", "4e", 0.1042, 0.1193, 0.9104], ["O", "4e", 0.2789, 0.0829, 0.2666], ["O", "4e", 0.3775, 0.0671, 0.6391], ["O", "4e", 0.3982, 0.6757, 0.4841]], "relaxed_in": "r²SCAN+U (U = 1 eV on V)", "before_relaxation": {"source": "a calculated one from the Materials Project", "space_group": "P2_1/c", "cell": {"a": 9.388, "b": 7.06, "c": 6.8, "beta": 100.81}, "sites": [["Dy", "4e", 0.0295, 0.1205, 0.2353], ["Dy", "4e", 0.3499, 0.1426, 0.0113], ["V", "4e", 0.3038, 0.5988, 0.0114], ["O", "4e", 0.104, 0.6416, 0.9734], ["O", "4e", 0.1075, 0.1161, 0.9244], ["O", "4e", 0.2787, 0.0807, 0.3063], ["O", "4e", 0.3751, 0.0755, 0.6915], ["O", "4e", 0.3989, 0.6838, 0.495]]}}, "values": {"formation_energy_eV_per_atom": -3.463, "energy_above_hull_meV_per_atom": 41, "band_gap_eV": 1.43, "gap_is_direct": true, "least_direct_gap_eV": 1.43, "density_g_per_cm3": 7.05, "volume_Å3_per_atom": 13.42, "magnetic_order_without_4f_moments": "antiferromagnetic", "kind_of_order_is_decided_in_this_method": true, "net_moment_without_4f_moments_μB_per_formula_unit": 0.0, "dimensions_of_bonding": 3, "is_polar": false, "nearest_neighbours_Å": {"V–O": 1.76, "Dy–O": 2.23}, "neighbours": {"Dy1": "7 O at 2.23 to 2.54 Å", "Dy2": "7 O at 2.24 to 2.34 Å", "V": "4 O at 1.76 to 1.84 Å [VO₄, with angles of 91 to 136°]", "O1 and O3": "1 V at 1.83 to 1.84 Å and 3 Dy at 2.26 to 2.54 Å", "O2": "4 Dy at 2.23 to 2.33 Å", "O4 and O5": "1 V at 1.76 to 1.77 Å and 2 Dy at 2.26 to 2.34 Å"}, "shortest_distances_of_other_pairs_Å": {"Dy–V": 3.21, "Dy–Dy": 3.47, "V–V": 3.8}, "lowest_mixture_of_other_formulas": [{"formula": "DyVO4", "space_group": "I4_1/amd", "share_of_atoms": 0.375, "formation_energy_eV_per_atom": -3.245, "structure_is_from": "the Materials Project"}, {"formula": "Dy2O3", "space_group": "Ia-3", "share_of_atoms": 0.312, "formation_energy_eV_per_atom": -4.0, "structure_is_from": "the Materials Project"}, {"formula": "DyVO3", "space_group": "Pnma", "share_of_atoms": 0.312, "formation_energy_eV_per_atom": -3.318, "structure_is_from": "the Materials Project"}], "energy_above_that_mixture_meV_per_atom": 41}, "notes_on_the_results": {"notes": ["DFT reaches this structure both by itself and after a learned potential has taken the relaxation's first steps. No distortion of lower symmetry was looked for, except any that an order of spins or orbitals brings, so the crystal may be unstable against one.", "Through its 7 O, Dy1 shares edges with 8 Dy and 1 V, and corners with 1 Dy and 2 V. Through its 7 O, Dy2 shares edges with 5 Dy and 1 V, and corners with 1 Dy and 4 V. Through its 4 O, V shares edges with 2 Dy, and corners with 6 Dy.", "The relaxed crystal is itself among the listed phases, one from the Materials Project, and the Materials Project or the COD lists a sample in its space group.", "Occupations of the d shells' natural orbitals, out of 1 for each spin, with U = 1 eV on V: V, majority 0.97, 0.34, 0.30, 0.26, 0.22 and minority 0.30, 0.27, 0.24, 0.19, 0.13.", "The electrons with a U may settle in several states, and this is the lowest that a search found in this cell.", "The band gap is direct, at the zone-boundary point k = (0.5, 0, −0.5). The valence bands are as high at the zone-boundary point k = (0, 0, 0.5), to within 0.01 eV. Here k is in the reciprocal axes of the conventional cell."]}, "run_times": {"relaxation_and_ground_state": ["The learned potential PET-OMat, first guess at the structure, which DFT may not use (32 atoms): 10 s on 4 vCPUs (Intel Xeon).", "Our DFT code, r²SCAN+U single point, 23 runs (spin-polarised): from 12 s (32 atoms, 24 k-points, light settings) to 96 s (32 atoms, 96 k-points) on 16 vCPUs (AMD EPYC), summing to 11 min.", "Our DFT code, r²SCAN+U single point, 3 runs (32 atoms, light settings): from 19 s (24 k-points) to 33 s (12 k-points, spin-polarised) on 4 vCPUs (AMD EPYC), summing to 84 s.", "Our DFT code, r²SCAN+U search for the lowest filling of the orbitals, 3 runs (32 atoms, spin-polarised, light settings): from 33 s (8 k-points) to 2.6 min (6 k-points) on 4 vCPUs (AMD EPYC), summing to 5.8 min.", "Our DFT code, r²SCAN+U relaxation, 3 runs (32 atoms, spin-polarised): from 21 s (18 k-points, 2 steps) to 33 s (24 k-points, 7 steps) on 16 vCPUs (AMD EPYC), summing to 84 s.", "Our DFT code, r²SCAN+U single point with band energies, 3 runs (32 atoms, 96 k-points, spin-polarised): from 80 s (bands at 17 k-points) to 1.8 min (bands at 70 k-points) on 16 vCPUs (AMD EPYC), summing to 4.5 min.", "Together these used 4.9 vCPU-hours."]}}